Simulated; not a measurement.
{"subject": "Diffusion of one Os adatom on monolayer h-BN", "series": ["Adatoms on monolayer h-BN, in which the adatom changes", "Os adatoms on free-standing monolayers, in which the monolayer changes"], "substrate": "The cell has B₂₅N₂₅ and one adatom, in 12.50 × 12.50 Å at 60°, and is 15.5 Å high. The sheet is free-standing, with no atom held, and its unstrained r²SCAN+rVV10 lattice constant is 2.499 Å. The clean slab was relaxed in each semilocal method, also from one random shake, which found nothing lower by over 0.02 eV.", "method": {"r²SCAN+rVV10": "Plane-wave PAW in the DFT code, with a cutoff of 570 eV (the middle of a smooth one), 2 × 2 k-points centred on Γ, Gaussian smearing of 0.01 eV extrapolated to zero, and a dipole correction. Spin is collinear, with a free moment. Each site and saddle is converged to 0.03 eV/Å on DFT's own forces, and each saddle's DFT curvature along its path is negative or nearly zero, unless a doubt says otherwise. Forces had an SCF tolerance of 1e-6 eV an atom, which is looser than the default. Each energy had the default, and the program's search for lower electronic states.", "rev-vdW-DF2": "Converged in the same way at its own lattice constant (+0.4%), with a cutoff of 510 eV. r²SCAN+rVV10's points didn't give its barriers, so it had a search of its own, from those paths.", "PBEsol": "Converged in the same way at its own lattice constant (+0.2%), with a cutoff of 510 eV. r²SCAN+rVV10's points didn't give its barriers, so it had a search of its own, from those paths.", "HSE06+D3(BJ)": "Single points on r²SCAN+rVV10's structures, at 510 eV, with the search for lower electronic states. D3 has its published weights, under which its coefficients can jump along a path, so the barriers are HSE06's without it. Only each route's highest saddle was repeated.", "search": "The learned potential PET-MAD-S v1.6.0 and then PET-OMat-S v1.0.0, corrected to this case's 145 r²SCAN+rVV10 points, proposed the structures. From 6 unlike places it found 5 sites and traced 5 paths between sites. Exchange with the surface's atoms isn't covered. Every energy here is DFT's, but which sites a saddle joins, and the stability of each point in other directions, rest on that corrected potential.", "left_out": "The energies have no zero-point or thermal part, and no spin–orbit coupling. The cell is neutral, and the surface has no defects but those named."}, "known_errors": ["Against 87 measured barriers on flat faces, mostly of metals, r²SCAN+rVV10's median error is 26% (0.08 eV), more often too high than too low, which misses our mark of 20%. Between cases that share an adatom or a substrate and differ by over 0.1 eV, it has the right order in 169 of 186 pairs, with a mean error of 47% of the mean difference. The measurements have errors too, and those of different laboratories sometimes differ severalfold. Only 9 of them aren't on metals (Ge(001), Si(001), TiO2(110), graphene), and there the median error is 31% (0.09 eV), or 26% in PBEsol.", "Against 26 measured adsorption energies of metal atoms, nearly all on metals, r²SCAN+rVV10's median error is 26% (0.53 eV; always guessing the measured median gives 15%), and it binds too strongly in 21. That misses our mark of 10%.", "A harder search from other starts, begun on another potential, was made for 10 random cases of this sort. It changed 1 of 8 barriers by over 0.03 eV (+0.03 eV), and 1 more had a value in only one of the searches. Rearranged structures are only met by chance, and it met one over 0.1 eV below the usual search's lowest in none of those cases. In one its lowest site was 0.4 eV (15%) higher.", "In 5 random cases on sheets, a wider cell changed barriers by a mean of 0.01 eV (2% of their mean size) and at most 0.02 eV, and adsorption energies by a mean of 0.03 eV (1% of their mean size) and at most 0.08 eV. In 1 case the larger cell gave no barrier."], "meanings": "An adsorption energy is from the clean slab and the free atom, and is negative where the atom binds. A barrier for hopping is the highest saddle on the lowest route that was found from the adatom's lowest site to a copy of it, less that site's energy. A structure counts as rearranged, and not as a site, if an atom of the slab has left its place, or if the adatom lies over 2 Å below where it would touch the slab from above (by covalent radii).", "doubts": ["Some of these results are doubtful; see the notes after them."], "energies_eV": {"barrier for hopping, in the easiest direction": {"r²SCAN+rVV10": 0.038, "rev-vdW-DF2": 0.303}, "adsorption energy": {"r²SCAN+rVV10": -0.547, "rev-vdW-DF2": -0.678, "PBEsol": -1.047, "HSE06+D3(BJ)": -0.344}}, "not_found": ["HSE06 has no barrier for hopping in the easiest direction, as it puts the saddle's structure 0.008 eV below the site's."], "agreement_between_methods": ["The barrier for hopping spans 0.265 eV among these 3 methods, or 204% of their mean size.", "The adsorption energy spans 0.703 eV among these 4 methods, or 107% of their mean size.", "They agree on the sign of each energy that more than one of them gives."], "rates_per_second": {"about": "At 25, 100, 250 and 400 °C, for crossing one copy of that saddle from the site that its barrier counts from, by transition-state theory with no tunnelling or recrossing. Every method takes r²SCAN+rVV10's prefactors, which treat the adatom alone, on a held slab, as a quantum harmonic oscillator. The prefactors haven't been checked against measurements, and an error of 0.1 eV in a barrier changes a rate 49-fold at 25 °C and 5.6-fold at 400 °C.", "hopping, in the easiest direction": {"prefactor": "6.8e11, 6.8e11, 6.8e11, 6.8e11 (from vibrations of 0.5, 0.7 and 2.7 THz at the site, and 0.8 and 1.7 THz across the saddle)", "note": "The barrier is under 3 kT from 25 °C in r²SCAN+rVV10 and PBEsol. The motion is then no longer by separate hops, and the rate is only a scale.", "r²SCAN+rVV10": "1.6e11, 2.1e11, 2.9e11, 3.5e11", "rev-vdW-DF2": "5.2e6, 5.5e7, 8.2e8, 3.7e9", "PBEsol": "1.1e11, 1.5e11, 2.4e11, 3.0e11", "fastest_over_slowest": "3.0e4, 3.8e3, 3.6e2, 96"}}, "routes_in_r²SCAN+rVV10": {"barrier for hopping, in the easiest direction": "Routes of this height span the whole plane. On the corrected potential one of them has 2 moves, of 1.4 and 1.5 Å, and advances by (1.2, 2.2) Å."}, "sites_and_saddles_in_r²SCAN+rVV10": {"lowest site": {"place": "the site above B", "nearest_neighbours_A": "1 B at 2.22", "height_over_the_clean_slab's_outermost_atom_A": 2.29, "most_displaced_atom_of_the_slab": "B, by 0.08 Å", "adatom's_Bader_charge_e": 0.04, "adatom's_Hirshfeld_moment_muB": 3.67, "cell's_moment_muB": 4.0, "highest_filled_and_lowest_empty_level_at_the_sampled_k_points_from_the_vacuum_eV": {"r²SCAN+rVV10": [-4.35, -3.23], "HSE06+D3(BJ)": [-4.9, -3.0]}, "atoms_around_the_adatom_A": "Os 0.00 0.00 0.00; B -0.07 -0.05 -2.22; N 1.19 0.68 -2.27; N -1.34 0.68 -2.29; N -0.07 -1.51 -2.28; B 1.18 2.13 -2.28; B 2.44 -0.05 -2.28; B -1.33 2.13 -2.29; B 1.18 -2.22 -2.29; B -2.58 -0.05 -2.28; B -1.33 -2.22 -2.28; N -0.07 2.84 -2.31; N 2.43 -1.50 -2.31; N -2.57 -1.49 -2.29"}, "saddle of the hop": {"energy_over_the_lowest_site_eV": 0.038, "place": "0.2 Å from the site above N", "nearest_neighbours_A": "1 N at 2.41, 1 B at 2.71, 1 B at 2.92, 1 B at 2.95", "height_over_the_clean_slab's_outermost_atom_A": 2.52, "most_displaced_atom_of_the_slab": "B, by 0.13 Å", "adatom's_Bader_charge_e": 0.0, "adatom's_Hirshfeld_moment_muB": 3.79, "cell's_moment_muB": 4.0, "highest_filled_and_lowest_empty_level_at_the_sampled_k_points_from_the_vacuum_eV": {"r²SCAN+rVV10": [-4.77, -3.43], "HSE06+D3(BJ)": [-5.06, -2.93]}, "adatom's_rough_share_of_the_motion_along_the_path": 0.75, "atoms_around_the_adatom_A": "Os 0.00 0.00 0.00; N 0.14 0.15 -2.40; B -1.14 -0.58 -2.39; B 1.40 -0.58 -2.50; B 0.13 1.61 -2.46; N -1.12 -2.02 -2.49; N -2.38 0.15 -2.50; N 1.38 -2.02 -2.54; N -1.12 2.32 -2.53; N 2.63 0.15 -2.53; N 1.38 2.32 -2.50; B 0.13 -2.74 -2.52; B -2.38 1.59 -2.52; B 2.63 1.60 -2.51"}, "other site 1": {"energy_over_the_lowest_site_eV": 0.015, "place": "0.4 Å from a hexagon's centre", "nearest_neighbours_A": "1 B at 2.36, 1 N at 2.54, 1 N at 2.59, 1 B at 2.78, 1 B at 2.81", "height_over_the_clean_slab's_outermost_atom_A": 2.22, "most_displaced_atom_of_the_slab": "B, by 0.13 Å", "adatom's_Bader_charge_e": 0.04, "adatom's_Hirshfeld_moment_muB": 3.68, "cell's_moment_muB": 4.0, "highest_filled_and_lowest_empty_level_at_the_sampled_k_points_from_the_vacuum_eV": {"r²SCAN+rVV10": [-4.64, -3.4]}, "atoms_around_the_adatom_A": "Os 0.00 0.00 0.00; B -0.05 -1.09 -2.09; N 1.21 -0.35 -2.21; N -1.30 -0.35 -2.21; B 1.21 1.10 -2.25; B -1.31 1.10 -2.23; N -0.05 1.81 -2.21; N -0.05 -2.53 -2.21; B 2.46 -1.08 -2.20; B -2.56 -1.08 -2.20; N 2.46 1.82 -2.27; N -2.55 1.82 -2.26; B -0.05 3.27 -2.21; B 1.20 -3.24 -2.21; B -1.30 -3.24 -2.21; N 2.45 -2.52 -2.19"}, "other site 2": {"energy_over_the_lowest_site_eV": 0.061, "place": "the site above N", "nearest_neighbours_A": "1 N at 2.03, 3 B at 2.46", "height_over_the_clean_slab's_outermost_atom_A": 2.13, "most_displaced_atom_of_the_slab": "B, by 0.17 Å", "adatom's_Bader_charge_e": 0.06, "adatom's_Hirshfeld_moment_muB": 1.97, "cell's_moment_muB": 2.0, "highest_filled_and_lowest_empty_level_at_the_sampled_k_points_from_the_vacuum_eV": {"r²SCAN+rVV10": [-4.63, -3.31]}, "atoms_around_the_adatom_A": "Os 0.00 0.00 0.00; N 0.00 0.00 -2.03; B -1.28 -0.74 -1.96; B 0.00 1.48 -1.96; B 1.28 -0.74 -1.96; N -1.25 -2.18 -2.08; N -2.51 0.00 -2.08; N -1.26 2.17 -2.08; N 1.26 2.17 -2.08; N 1.26 -2.18 -2.08; N 2.51 0.00 -2.08; B -2.50 1.45 -2.11; B 0.00 -2.89 -2.11; B 2.51 1.45 -2.11"}}, "in_the_other_searches": {"rev-vdW-DF2": {"lowest site": {"place": "the site above N", "nearest_neighbours_A": "1 N at 2.05, 1 B at 2.46, 2 B at 2.47", "size_of_the_adatom's_moment_muB": 1.96}, "saddle of the easiest hop": {"place": "0.3 Å from a bond's middle", "nearest_neighbours_A": "1 B at 2.36, 1 N at 2.42", "size_of_the_adatom's_moment_muB": 3.74}}, "PBEsol": {"lowest site": {"place": "0.5 Å from a hexagon's centre", "nearest_neighbours_A": "1 N at 2.08, 2 B at 2.18", "size_of_the_adatom's_moment_muB": 1.75}, "saddle of the easiest hop": {"place": "0.3 Å from the site above N", "nearest_neighbours_A": "1 N at 2.04, 2 B at 2.28", "size_of_the_adatom's_moment_muB": 1.9}}}, "clean_surface": {"band_edges_on_a_Γ_centred_3x3_mesh_from_the_vacuum_eV": {"r²SCAN+rVV10": [-6.04, -0.84], "HSE06+D3(BJ)": [-6.57, -0.9]}, "the_same_at_the_k_points_of_the_adatom's_runs,_which_can_miss_the_edges": {"r²SCAN+rVV10": [-6.23, -0.84], "HSE06+D3(BJ)": [-6.77, -0.9]}}, "free_atom": {"moment_muB": {"r²SCAN+rVV10": 4.0, "rev-vdW-DF2": 4.0, "PBEsol": 4.0, "HSE06+D3(BJ)": 4.0}}, "notes_on_the_results": {"doubts": ["The search in PBEsol ended with a site or path that DFT hadn't converged and that might change a barrier.", "In rev-vdW-DF2 the spin differs between a site and its saddle. The barrier assumes that it changes freely, and a crossing of the two states elsewhere on the path could lie higher.", "The methods give the adatom unlike spins at its lowest site, with 3.7 μB in r²SCAN+rVV10, 2.0 μB in rev-vdW-DF2, 1.7 μB in PBEsol and 3.7 μB in HSE06+D3(BJ)."]}, "run_times": ["r²SCAN+rVV10 scan of a sheet's lattice constant in the DFT code (2 atoms): 7 s on 8 vCPUs (AMD EPYC).", "r²SCAN+rVV10 relaxation of a clean slab (50 atoms): 38 s on 16 vCPUs (AMD EPYC).", "search for sites and paths on the learned potential PET-MAD-S v1.6.0 (51 atoms): 75 s on 8 vCPUs (AMD EPYC).", "r²SCAN+rVV10 single points that steer the search in the DFT code, 6 runs (51 atoms): 12 to 23 s each on one H100.", "search for sites and paths on the learned potential PET-OMat-S v1.0.0, corrected to the DFT points so far, 23 runs (51 atoms): 62 to 399 s each on 8 vCPUs (AMD EPYC, Intel Xeon).", "r²SCAN+rVV10 points that settle a minimum, and its search for lower states, in the DFT code, 9 runs (51 atoms): 41 to 84 s each on one H100.", "r²SCAN+rVV10 points that settle a saddle, and its search for lower states, in the DFT code, 8 runs (51 atoms): 42 to 150 s each on one H100.", "r²SCAN+rVV10 single point of a clean slab, with the search for lower states, in the DFT code (50 atoms): 29 s on 16 vCPUs (AMD EPYC).", "r²SCAN+rVV10 states of a free atom in the DFT code (1 atoms): 363 s on 8 vCPUs (AMD EPYC).", "r²SCAN+rVV10 single point of a clean slab, for its band edges, in the DFT code (50 atoms): 6 s on one H200.", "r²SCAN+rVV10 single points for the adatom's vibrations in the DFT code, 2 runs (51 atoms): 30 s each on one H100.", "rev-vdW-DF2 scan of a sheet's lattice constant in the DFT code (2 atoms): 8 s on 8 vCPUs (AMD EPYC).", "rev-vdW-DF2 relaxation of a clean slab, 2 runs (50 atoms): 7 to 60 s each on 16 vCPUs (AMD EPYC).", "rev-vdW-DF2 single point of a clean slab, with the search for lower states, in the DFT code (50 atoms): 23 s on 16 vCPUs (AMD EPYC).", "rev-vdW-DF2 states of a free atom in the DFT code (1 atoms): 53 s on 8 vCPUs (AMD EPYC).", "rev-vdW-DF2 points that settle a minimum, and its search for lower states, in the DFT code, 5 runs (51 atoms): 27 to 83 s each on one H100.", "rev-vdW-DF2 points that settle a saddle, and its search for lower states, in the DFT code, 8 runs (51 atoms): 40 to 74 s each on one H100.", "rev-vdW-DF2 single points that steer the search in the DFT code, 2 runs (51 atoms): 14 to 22 s each on one H100.", "PBEsol scan of a sheet's lattice constant in the DFT code (2 atoms): 7 s on 8 vCPUs (AMD EPYC).", "PBEsol relaxation of a clean slab, 2 runs (50 atoms): 7 to 28 s each on 16 vCPUs (AMD EPYC).", "PBEsol single point of a clean slab, with the search for lower states, in the DFT code (50 atoms): 20 s on 16 vCPUs (AMD EPYC).", "PBEsol states of a free atom in the DFT code (1 atoms): 35 s on 8 vCPUs (AMD EPYC).", "PBEsol points that settle a minimum, and its search for lower states, in the DFT code, 4 runs (51 atoms): 32 to 63 s each on one H100.", "PBEsol points that settle a saddle, and its search for lower states, in the DFT code, 5 runs (51 atoms): 32 to 94 s each on one H100.", "PBEsol single points that steer the search in the DFT code, 2 runs (51 atoms): 10 to 24 s each on one H100.", "HSE06+D3(BJ) single point of a clean slab, with the search for lower states, in the DFT code (50 atoms): 27 s on one H200.", "HSE06+D3(BJ) states of a free atom in the DFT code (1 atoms): 298 s on 8 vCPUs (AMD EPYC 9755).", "HSE06+D3(BJ) single point of a clean slab, for its band edges, in the DFT code (50 atoms): 14 s on one H200.", "HSE06+D3(BJ) single points, with the search for lower states, in the DFT code (51 atoms): 79 s on one H100."]}